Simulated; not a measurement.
{"formula": "ScZr2Zn6", "space_group": "P6/mmm", "property": "Bader charges", "method": {"name": "r²SCAN, with Bader's analysis of the density", "program": "our DFT code", "known_error": "In our tests on over 100 crystals, our DFT code's and VASP's mean charges of an element differed by 0.01 e in the median, and by about 0.3 e at most, in perchlorates, where our DFT code's match a calculation with all the electrons."}, "notes": ["A Bader charge is not an oxidation state: in a salt it's usually smaller, and in an alloy it also counts how the atoms share the space.", "Our own script averages the atoms' charges, and gives any maximum of the density on a bond between two like atoms of a non-metal or metalloid to those atoms.", "Electrons between the atoms, as in an electride, count as an atom's unless the density has a maximum there."], "values": {"mean_charges_e": {"Sc": 1.53, "Zr": 1.36, "Zn": -0.71}, "mean_basin_volumes_Å3": {"Sc": 11.9, "Zr": 15.8, "Zn": 18.3}}, "structure": {"cell": {"a": 7.429, "c": 3.209}, "sites": [["Sc", "1a", 0, 0, 0], ["Zr", "2c", "1/3", "2/3", 0], ["Zn", "6k", 0.3337, 0, 0.5]], "relaxed_in": "r²SCAN", "starting_structure": "a calculated one from the Alexandria database"}, "ground_state": {"method": "r²SCAN", "program": "our DFT code", "energy_above_hull_meV_per_atom": 17, "magnetic_order": "none"}, "run_times": {"this_property": ["Our DFT code, r²SCAN single point with Bader charges (9 atoms, 735 k-points): 25 s on 4 vCPUs (AMD EPYC)."]}}